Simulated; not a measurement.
{"step": "SiI2OH* → SiI2* + OH*", "face": "Mo₃Si(110)", "about": "Part of a network of reactions for the thermal atomic layer deposition of Mo3Si on itself. The slab was cut from the crystal at rev-vdW-DF2's lattice (a = 4.891 Å), and is 6.7 Å thick, with its lowest 44% of atoms held and Si outermost. In rev-vdW-DF2 it had the lowest surface energy of 15 endings of 5 low-index faces that aren't polar, each in its smallest cell, at chemical potentials midway between those of the film's equilibria with its two neighbouring solids. In rev-vdW-DF2's tests of this slab with Cl, CO and an adatom, a finer k-mesh than the energies' moved an energy of adsorption by up to 0.008 eV (0.5%), a wider cell (where the site was the same) by 0.005 eV (0.3%), and more held layers by 0.05 eV (3.1%), where the percentages are of those energies' mean size.", "method": "Plane-wave PAW DFT in our DFT code. rev-vdW-DF2 made the structures and vibrations, from starts that learned potentials proposed, and r²SCAN+rVV10, optB88-vdW and RPBE are single points on those structures. optB88-vdW is close kin to rev-vdW-DF2, so their agreement shows little, and RPBE has no dispersion, so it binds large fragments too weakly. A star marks what is adsorbed. Each fragment is alone in its cell on a clean face, where a film that grows is crowded and rough. Energies are electronic, with no zero-point energy unless they say so. The slab is Mo48Si24, with its lowest 32 atoms held, in a cell of 1.35 nm² by 25 Å, with a dipole correction. Its k-mesh is 2×2 shifted for structures and 3×3 shifted for energies, which are extrapolated from a Gaussian smearing of 0.2 eV. Each energy had a search for lower electronic states. rev-vdW-DF2's also tested for a magnet, and the other methods have spin only where it found one. Wavenumbers are with the slab held still, so by the reduced mass the stretch of a bond to one of its atoms is too low, by up to about half where that atom is much the lighter. Reactants and products are each at their lowest found, and apart, from runs that aren't among those timed here. Atoms count as bonded within 1.22 times the sum of their covalent radii plus 0.1 Å, and hollows of different stacking aren't told apart.", "search": "The learned potential PET-MAD began 18 scans and 40 guesses with the bonds half made, and refined the lowest, which it also tried at 24 other places. Another learned potential climbed from 32 copies of the lowest tops. DFT tried 4 of the lowest paths, and a lower one may exist. Moves between sites and conformers are taken to be faster than the step. One calculator jumped between all these structures, which is the likely cause of any warning on its trajectory's energy.", "known_errors": ["Against 15 barriers of small molecules on Ru, Rh, Ir and NiAl, derived from measurements (three are those of functionals that match molecular beams, one of them RPBE), the mean absolute error was 0.41 eV (46% of the mean size) in rev-vdW-DF2, 0.50 (55%) in r²SCAN+rVV10, 0.35 (39%) in optB88-vdW and 0.16 (18%) in RPBE. On average rev-vdW-DF2 put the 7 from the gas 0.56 eV (77%) too low, the 5 splittings on the surface 0.29 eV (31%) too low and the 3 recombinations 0.28 eV (22%) too high. In rev-vdW-DF2, 29 differences between them of over 0.2 eV (0.87 on average) were 58% off, and 86% had the right sign. So rev-vdW-DF2 missed our pass mark (0.2 eV and 25%, with differences under 50% off and 85% right in sign). RPBE met it. Trends between faces are barely tested. No measured case had a halogen, a precursor or a large ligand, or was on Mo or a silicide.", "A random 162 steps were searched again on PET-MAD alone, about three times as hard and from another seed. In rev-vdW-DF2 its top was over 0.1 eV lower (about 14% of a typical barrier) in 24, and that much higher in 11. Only 10 of the lower ones were converged saddles that lead to the products, and those were at most 0.5 eV lower.", "As a test of the program alone, VASP made r²SCAN+rVV10 single points on the same structures for 1099 steps of smaller fragments without spin. Its barriers differed from our DFT code's by a mean 0.004 eV (0.6% of their mean size), and by at most 0.03."], "outcome": "The top is a saddle that was converged on DFT's forces, with a negative curvature along its mode. DFT relaxations from its two sides gave the structures before and after it. Those could stop at 0.05 eV/Å, so either may be a shelf and no true minimum.", "top_above_the_reactants_eV": {"rev-vdW-DF2": 1.02, "r²SCAN+rVV10": 1.05, "optB88-vdW": 1.03, "RPBE": 0.89, "range": "0.16 eV, 16% of their mean size (0.03 eV without RPBE)"}, "reaction_energy_eV": {"rev-vdW-DF2": 0.4, "r²SCAN+rVV10": 0.54, "optB88-vdW": 0.42, "RPBE": 0.45, "range": "0.14 eV, 31% of their mean size (0.14 eV without RPBE)", "signs": "agree"}, "rates": {"about": "By transition-state theory, at kT/h over the highest in free energy of the top and the two sides, with no tunnelling, diffusion or count of equivalent paths. Where two fragments meet, a constant is per site, and is to be multiplied by both coverages. The adsorbate's atoms vibrate harmonically on a rigid slab, with imaginary modes and those under 50 cm⁻¹ raised to that, which understates the entropy of what is loosely bound.", "°C": [200, 300, 400], "forward": {"rev-vdW-DF2_zero_point_change_to_the_top_eV": -0.01, "rev-vdW-DF2_prefactor_over_the_top_at_300_°C_per_s": "2.5e+12", "log10_rate_constant_per_s": {"rev-vdW-DF2": [1.7, 3.6, 4.9], "r²SCAN+rVV10": [1.4, 3.3, 4.7], "optB88-vdW": [1.5, 3.4, 4.8], "RPBE": [3.1, 4.7, 5.8], "range": [1.7, 1.4, 1.1], "range_without_RPBE": [0.3, 0.3, 0.2]}}, "backward": {"rev-vdW-DF2_zero_point_change_to_the_top_eV": 0.01, "rev-vdW-DF2_prefactor_over_the_top_at_300_°C_per_s": "9.6e+11", "log10_rate_constant_per_s": {"rev-vdW-DF2": [5.3, 6.5, 7.3], "r²SCAN+rVV10": [6.5, 7.5, 8.1], "optB88-vdW": [5.4, 6.5, 7.3], "RPBE": [7.2, 8.1, 8.6], "range": [1.9, 1.6, 1.3], "range_without_RPBE": [1.2, 1.0, 0.8]}}}, "in_rev-vdW-DF2": {"apart": {"SiI2OH*": "Si to 1 Mo; I to 1 Mo (×2)", "SiI2*": "I to 1 Mo (×2); Si to 1 Mo and 1 Si", "OH*": "O to 1 Si"}, "along_the_path": {"before": {"eV_against_the_top_on_the_structures_mesh": -0.37, "parting_O1–Si3_Å": 1.81, "bonded": "O to 1 Si; Si to 1 Mo and 1 Si; I to 1 Mo"}, "top": {"eV_against_the_top_on_the_structures_mesh": 0.0, "parting_O1–Si3_Å": 2.52, "bonded": "O to 1 Si; Si to 1 Mo and 2 Si; I to 1 Mo"}, "after": {"eV_against_the_top_on_the_structures_mesh": -0.44, "parting_O1–Si3_Å": 4.07, "bonded": "O to 1 Mo and 1 Si; Si to 1 Mo and 1 Si; I to 1 Mo"}}, "at_the_top": {"bonds_to_the_slab_Å": {"O1–Si(s)": [1.74], "Si3–Mo(s)": [2.41], "Si3–Si(s)": [2.81, 2.9], "I4–Mo(s)": [2.97]}, "own_bonds_Å": {"O1–H2": 0.98, "Si3–I4": 2.58, "Si3–I5": 2.49}, "bader_charge_e": -0.79, "bader_charges_e": {"O1": -1.36, "H2": 0.56, "Si3": 0.77, "I4": -0.34, "I5": -0.42}, "work_function_eV": {"clean": 4.7, "with_it": 4.7}, "d_band_centre_of_the_bonded_atoms_when_clean_eV": -0.28, "largest_move_of_a_slab_atom_Å": 0.16, "wavenumbers_cm-1": "147i 20 31 47 57 81 108 131 169 281 361 396 529 793 3639", "structure_Å": "O1 0.00 0.00 1.85; H2 0.32 0.89 2.08; Si3 -2.52 -0.17 1.77; I4 -1.97 -2.60 2.44; I5 -3.20 0.89 3.92; Si(s) -0.13 -0.25 0.13; Mo(s) -2.55 0.56 -0.53; Si(s) -4.13 -1.59 -0.03; Mo(s) -1.70 -2.46 -0.52"}}, "run_times": ["a search for a fragment's poses with the learned potential PET-MAD (77 atoms): 408 s on 16 vCPUs (AMD EPYC).", "a search for a step's saddles with the learned potential PET-MAD (77 atoms): 1,931 s on 16 vCPUs (Intel Xeon).", "rev-vdW-DF2 search for a saddle and its ends in our DFT code, with the learned potential PET-MAD choosing the steps, 2 runs (77 atoms): 1,044 to 1,430 s each on 16 vCPUs (Intel Xeon).", "rev-vdW-DF2 relaxation of a slab in our DFT code (72 atoms): 31 s on 16 vCPUs (AMD EPYC).", "rev-vdW-DF2 single point on a slab in our DFT code, with a search for lower electronic states, 3 runs (72 to 77 atoms): 15 to 299 s each on 16 vCPUs (AMD EPYC).", "r²SCAN+rVV10 single point on a slab in our DFT code, with a search for lower electronic states, 2 runs (72 to 77 atoms): 108 to 255 s each on 16 vCPUs (AMD EPYC, Intel Xeon).", "optB88-vdW single point on a slab in our DFT code, with a search for lower electronic states, 2 runs (72 to 77 atoms): 43 to 293 s each on 16 vCPUs (AMD EPYC, Intel Xeon).", "RPBE single point on a slab in our DFT code, with a search for lower electronic states, 2 runs (72 to 77 atoms): 35 to 185 s each on 16 vCPUs (AMD EPYC, Intel Xeon).", "searches for saddles and their ends with a learned potential, and not DFT (77 atoms): 17 s on one shared H100.", "rev-vdW-DF2 force constants of an adsorbate by finite differences in our DFT code (77 atoms): 432 s on 16 vCPUs (AMD EPYC)."]}